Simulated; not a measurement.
{"formula": "AlTi4N3", "space_group": "P6_3/mmc", "property": "the phonon spectrum, its stability, and the vibrational entropy and zero-point energy", "method": {"name": "harmonic phonons, starting from the crystal as relaxed in r²SCAN", "program": "dft", "settings": {"functional": "r2SCAN"}, "run_in": "r²SCAN", "by_quantity": ["standard entropy: r²SCAN, harmonic, at 298 K", "heat capacity: r²SCAN, harmonic, at constant volume, at 298 K", "highest phonon at Γ without LO–TO splitting: r²SCAN, harmonic"], "in_general": "Force constants come from frozen waves, after relaxing the crystal again if the functional is another, and the LO–TO splitting from Born charges. Anharmonicity is left out, so a structure that heat keeps stable can have imaginary modes. Soft modes depend strongly on the cell, and therefore on the functional. Nine in ten simple crystals' entropies lie within 6% of measured ones (76 tests; CRC Handbook; Robie and Hemingway, 1995). The DFT code gives the forces and Born charges. Our own scripts find the force constants and frequencies at the calculated wavevectors. phonopy interpolates between them, and the scripts sum over its modes."}, "notes": ["Dispersion: every mode's frequency in cm⁻¹ along three lines from Γ, in the reciprocal axes of the conventional cell, up to the wave that doubles the primitive cell. A point with * is interpolated."], "values": {"has_no_imaginary_phonon_by_r²SCAN": true, "lowest_optical_phonon_at_Γ_(negative_if_imaginary)_by_r²SCAN_in_cm⁻¹": 70, "highest_phonon_at_Γ_without_the_LO_shift_by_r²SCAN_in_cm⁻¹": 612, "lowest_phonon_among_the_waves_that_double_the_cell_(negative_if_imaginary)_by_r²SCAN_in_cm⁻¹": 42, "most_imaginary_phonon_(negative_or_0_if_there_is_none)_by_r²SCAN_in_cm⁻¹": 0, "top_of_the_phonon_spectrum_by_r²SCAN_in_cm⁻¹": 633, "mean_phonon_frequency_by_r²SCAN_in_cm⁻¹": 386, "ratio_of_the_lowest_phonon_gap's_upper_edge_to_its_lower_(1_if_there_is_no_gap)_by_r²SCAN": 1.21, "zero-point_energy_by_r²SCAN_in_meV_per_atom": 71.7, "vibrational_entropy_at_298_K_by_r²SCAN_in_J/(K·mol_of_atoms)": 15.4, "harmonic_heat_capacity_at_298_K_by_r²SCAN_in_J/(K·mol_of_atoms)": 18.6}, "structure": {"cell": {"a": 2.98, "c": 23.405}, "sites": [["Al", "2c", "1/3", "2/3", 0.25], ["Ti", "4e", 0, 0, 0.1544], ["Ti", "4f", "1/3", "2/3", 0.0539], ["N", "2a", 0, 0, 0], ["N", "4f", "1/3", "2/3", 0.6052]], "relaxed_in": "r²SCAN", "starting_structure": "a measured one from the Crystallography Open Database"}, "notes_on_the_results": {"notes": ["Harmonic phonons with r²SCAN, by frozen waves at 8 distinct wavevectors, interpolated by phonopy from a superlattice that is at least 11 Å across. The softest waves were calculated again with more k-points. The electrons are smeared by 0.15 eV, which weakens any anomaly that comes from the Fermi surface.", "Stability: no mode is imaginary at the wavevectors that were calculated, and the interpolation finds none between them, though it can miss a weak instability to a uniform strain.", "At Γ the optical modes are at 70 (×2), 99 (×2), 106, 143 (×2), 158, 162 (×2), 187 (×2), 212 (×2), 218 (×2), 228, 233 (×2), 234 (×2), 281, 339, 348, 382, 405, 412, 499 (×2), 499 (×2), 559, 560, 571, 575, 580 (×2), 581 (×2), 592 (×2), 593 (×2), 604 and 612 cm⁻¹. The whole spectrum's top is 633 cm⁻¹.", "On the zone's boundary, where a wave doubles the cell, the lowest mode at each point is 42 cm⁻¹ at A, 178 cm⁻¹ at M and 178 cm⁻¹ at L. The softest has 75% of its kinetic energy on Ti and 16% on N, and moves the atoms mostly perpendicular to c.", "Branches, with each element's share of their kinetic energy: 30 from 0 to 412 cm⁻¹ (76% Ti, 20% Al); 18 from 499 to 633 cm⁻¹ (94% N). The gap between them is 87 cm⁻¹ wide, and the frequency of its upper edge is 1.21 times that of its lower edge.", "The mean frequency is 386 cm⁻¹. By element it is 255 for Al, 290 for Ti and 557 for N. At 298 K the root-mean-square displacement along one axis, averaged over all directions, is 0.076 Å for Al, 0.053 Å for Ti and 0.057 Å for N.", "The zero-point energy is 71.7 meV per atom, and the vibrational free energy, with it, is 53 meV per atom at 298 K, −20 at 600 K and −172 at 1000 K. At 298 K the entropy is 15.4 and the heat capacity at constant volume 18.6 J/(K·mol of atoms), which is 74% of 3R. These leave out anharmonicity, thermal expansion and the electrons' part.", "Along (ζ, 0, 0), ζ = 0: 0 (×3), 70 (×2), 99 (×2), 106, 143 (×2), 158, 162 (×2), 187 (×2), 212 (×2), 218 (×2), 228, 233 (×2), 234 (×2), 281, 339, 348, 382, 405, 412, 499 (×2), 499 (×2), 559, 560, 571, 575, 580 (×2), 581 (×2), 592 (×2), 593 (×2), 604, 612; ζ = 1/4: 157, 160, 164, 173, 184, 191, 194, 198, 202, 213, 233, 238, 240, 245, 246, 250, 257, 258, 259, 274, 279, 288, 293, 297, 324, 341, 344, 361, 365, 371, 504, 504, 535, 535, 556, 558, 569, 571, 576, 577, 598, 598, 600, 600, 603, 604, 608, 608; ζ = 1/2: 178 (×2), 231, 237, 240, 249, 250, 250, 267, 269, 274, 278, 280, 280, 281, 281, 281, 282, 317, 324, 326, 329, 335, 338, 343, 348, 363, 378, 389, 395, 515, 515, 546, 546, 547, 547, 565, 566, 587, 588, 599, 600, 606, 607, 617, 617, 629, 631.", "Along (ζ, ζ, 0), ζ = 0: as above; ζ = 1/3*: 202, 203, 241 (×2), 241 (×2), 260 (×2), 272, 277 (×2), 280, 284, 296 (×2), 300, 305 (×2), 314 (×2), 329, 340, 345, 347 (×2), 350, 352 (×2), 355 (×2), 548 (×2), 548 (×2), 551, 552, 563 (×2), 565 (×2), 622 (×2), 622 (×2), 628, 630, 631, 633; ζ = 1/2: 178 (×2), 231, 237, 240, 249, 250, 250, 267, 269, 274, 278, 280, 280, 281, 281, 281, 282, 317, 324, 326, 329, 335, 338, 343, 348, 363, 378, 389, 395, 515, 515, 546, 546, 547, 547, 565, 566, 587, 588, 599, 600, 606, 607, 617, 617, 629, 631.", "Along (0, 0, ζ), ζ = 0: as above; ζ = 1/4*: 21 (×2), 32, 60 (×2), 91, 108 (×2), 136 (×2), 168 (×2), 172, 184 (×2), 213 (×2), 217, 218 (×2), 233 (×2), 234 (×2), 290, 326, 359, 379, 406, 412, 499 (×4), 559, 560, 571, 574, 580 (×2), 581 (×2), 592 (×2), 593 (×2), 605, 611; ζ = 1/2: 42 (×4), 63 (×2), 122 (×4), 177 (×4), 195 (×2), 216 (×4), 233 (×4), 308 (×2), 371 (×2), 409 (×2), 499 (×4), 559 (×2), 573 (×2), 581 (×4), 593 (×4), 608 (×2)."]}, "run_times": {"this_calculation": ["r²SCAN single point, 38 runs: from 9 s (16 atoms, 1,600 k-points) to 2.2 h (32 atoms, 1,536 k-points) on 16 vCPUs, summing to 6.6 h.", "r²SCAN single point, 29 runs (64 atoms, 400 k-points): 11 to 44 min each on 32 vCPUs, summing to 8.4 h.", "phonopy, phonon spectrum and thermal properties from given force constants (16 atoms): 3 s on 4 vCPUs (AMD EPYC).", "phonopy, phonon dispersion from given force constants (16 atoms): 2 s on 4 vCPUs (AMD EPYC).", "Together these used 375 vCPU-hours."]}}